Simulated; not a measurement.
{"formula": "PbS", "space_group": "Fm-3m", "property": "sound speeds, the Debye temperature, and rough estimates of the thermal conductivity", "method": {"name": "Christoffel's equation for sound, starting from the crystal as relaxed in revPBE", "program": "dft", "run_in": "revPBE", "by_quantity": ["Debye temperature, longitudinal speed of sound, transverse speed of sound: revPBE, from the elastic constants"], "in_general": "The elastic constants, from strained cells in the ground state's own method, give the speeds and the Debye temperature. Cahill's model gives the conductivity of a glass, and Slack's formula a rough one for the crystal, with no scattering calculated and the anharmonicity guessed from Poisson's ratio. In our test on 51 measured crystals, with r²SCAN's elastic constants, Slack's was typically off by a factor of 2.6, either way. The ground state's own program gives the stresses. Our own scripts fit the elastic constants to them, and apply the published formulas."}, "structure": {"cell": {"a": 6.062}, "sites": [["Pb", "4a", 0, 0, 0], ["S", "4b", 0.5, 0.5, 0.5]], "relaxed_in": "revPBE", "starting_structure": "a measured one from the Crystallography Open Database"}, "values": {"longitudinal_sound_speed_of_a_polycrystal_in_km/s": 3.49, "shear_sound_speed_of_a_polycrystal_in_km/s": 2.01, "Debye_mean_of_the_sound_speeds_in_km/s": 2.19, "highest_sound_speed_in_any_direction_in_km/s": 3.98, "lowest_sound_speed_in_any_direction_in_km/s": 1.68, "acoustic_impedance_of_a_polycrystal_in_MRayl": 24.9, "Debye_temperature_from_the_elastic_constants_in_K": 215, "least_lattice_thermal_conductivity_at_300_K_by_Cahill's_model_in_W/(m_K)": 0.44, "lattice_thermal_conductivity_at_300_K_by_Slack's_formula_in_W/(m_K)": 10.5}, "notes_on_the_results": {"notes": ["Sound, from the elastic constants by the DFT code's revPBE: in a polycrystal 3.49 km/s lengthwise and 2.01 in shear, from a bulk modulus of 48.8 GPa, a shear modulus of 28.8 GPa and a density of 7.14 g/cm³. Its acoustic impedance is 24.9 MRayl.", "The three waves' speeds in km/s are 3.98, 1.68 and 1.68 along a. Over all directions they range from 1.68 to 3.98.", "Debye temperature: 215 K, from a mean speed of 2.19 km/s, which is over the single crystal's directions and weights the slowest waves most.", "Cahill's model gives 0.44 W/(m K) at 300 K for the conductivity that its lattice would have as a glass, which is roughly the least that it could have.", "Slack's formula gives 10 W/(m K) at 300 K, for 2 atoms in the primitive cell and a Grüneisen parameter of 1.52, which is only guessed from Poisson's ratio, 0.25. No scattering of phonons was calculated."]}, "run_times": {"this_calculation": ["revPBE relaxation in a fixed cell for the elastic constants, 2 runs (2 atoms, 1,024 k-points, 1 step): 3 s each on 4 vCPUs (Intel Xeon)."]}}